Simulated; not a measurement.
{"material": "amorphous Zr₄₂Hf₃₂Si₂₆ oxide", "nominal_atomic_percent": {"Hf": 10.67, "O": 66.67, "Si": 8.67, "Zr": 14.0}, "how_its_cells_were_made": "The learned potential PET-MAD-S 1.6 cooled 6 melts of about 100 atoms (starting temperature 4000 to 4500 K) at 88 to 99 K/ps, with its pressure corrected to DFT's, to 45% of their starting temperature, and then to 300 K in a few ps. VASP, in r²SCAN+rVV10 without spin, then relaxed each glass's atoms and volume at 0 K. Springs kept the hot anions from pairing. So fast a quench leaves more disorder than a real glass has, and the composition may really crystallise or unmix.", "cell": "Number 2 of 6. One cell's values scatter about the glass's.", "atoms_in_the_cell": {"Hf": 11, "O": 68, "Si": 9, "Zr": 14}, "structure": {"method": "A learned potential's quench, last relaxed in r²SCAN+rVV10 by our DFT code.", "cubic_cell_side_angstrom": 10.827, "positions_angstrom": {"Hf": [[2.39, 4.33, 0.2], [5.56, 9.36, 2.33], [2.95, 8.55, 5.6], [2.44, 10.25, 2.94], [10.76, 8.66, 8.14], [5.07, 0.7, 4.67], [6.92, 4.04, 2.35], [7.76, 4.8, 7.07], [7.62, 7.08, 1.14], [4.8, 4.56, 5.46], [7.67, 6.94, 4.52]], "O": [[9.05, 5.86, 10.55], [2.42, 6.6, 8.31], [5.73, 2.35, 1.8], [5.14, 7.26, 8.18], [6.39, 0.06, 3.36], [7.76, 3.98, 9.05], [3.45, 8.23, 10.13], [9.36, 10.04, 8.71], [2.06, 1.99, 7.05], [6.6, 8.13, 5.84], [0.31, 0.88, 10.35], [3.55, 8.97, 7.54], [1.41, 9.95, 8.6], [2.61, 4.72, 2.13], [10.39, 6.66, 7.83], [9.57, 8.82, 6.44], [3.67, 7.55, 1.99], [0.88, 4.89, 6.33], [6.56, 5.49, 5.44], [0.66, 2.84, 4.6], [4.19, 9.59, 4.06], [0.83, 5.66, 4.03], [6.03, 3.67, 7.02], [3.8, 6.68, 5.09], [3.92, 10.26, 1.41], [7.53, 6.64, 7.87], [5.69, 7.83, 0.64], [3.57, 2.74, 0.68], [6.76, 5.29, 0.5], [4.81, 0.41, 6.68], [2.28, 10.55, 5.79], [9.28, 0.81, 4.99], [5.04, 2.71, 4.64], [8.86, 10.02, 2.19], [0.8, 3.2, 0.71], [10.44, 0.78, 7.17], [2.21, 3.78, 9.06], [2.87, 4.23, 4.48], [5.91, 0.78, 9.5], [0.08, 8.13, 10.1], [6.94, 9.36, 7.97], [8.07, 8.48, 10.68], [3.36, 1.23, 3.53], [8.54, 0.96, 10.62], [6.97, 1.15, 5.73], [0.8, 5.72, 10.53], [8.24, 3.4, 0.86], [6.96, 8.03, 2.88], [7.87, 2.55, 3.5], [6.44, 10.58, 0.88], [1.26, 9.14, 1.56], [1.86, 8.17, 3.89], [9.57, 7.79, 4.13], [8.6, 3.23, 6.03], [8.98, 5.87, 5.72], [1.75, 0.77, 1.45], [7.88, 5.69, 2.88], [3.26, 0.26, 9.86], [3.53, 4.33, 6.95], [1.21, 8.11, 6.46], [7.97, 1.17, 8.08], [3.88, 5.76, 10.79], [9.93, 7.28, 1.53], [5.11, 4.75, 3.15], [10.05, 1.53, 1.98], [4.13, 2.16, 8.42], [10.39, 3.53, 8.62], [0.59, 10.55, 3.79]], "Si": [[8.01, 4.53, 10.53], [3.6, 7.65, 8.55], [8.21, 2.06, 5.02], [1.27, 4.29, 4.87], [6.53, 7.84, 7.46], [10.43, 6.78, 0.07], [3.0, 3.13, 7.81], [0.47, 1.69, 1.01], [4.18, 7.24, 0.46]], "Zr": [[6.06, 1.78, 7.67], [9.79, 1.67, 8.94], [3.87, 3.12, 2.75], [0.62, 1.01, 5.42], [2.8, 6.33, 3.37], [8.13, 1.02, 1.82], [0.76, 5.18, 8.36], [7.55, 10.18, 9.85], [10.69, 6.85, 5.59], [1.71, 10.07, 10.63], [4.75, 1.03, 0.29], [8.57, 10.46, 6.74], [3.05, 0.23, 7.78], [10.37, 9.0, 2.74]]}}, "density": {"method": "The volume that VASP's r²SCAN+rVV10 gave after the learned potential's quench.", "known_error": "It was 4% from the measured density (root mean square) in 45 oxide glasses and dense films.", "g_per_cm3": 5.99}, "thermal_conductivity": {"method": "Calculated by the harmonic theory of Allen and Feldman, in r²SCAN+rVV10 without spin, by our plane-wave PAW DFT code. That relaxed the cell's atoms again at its volume, to 0.003 eV/Å, and found its force constants by perturbation theory, at 500 eV and Γ. They were interpolated to 4×4×4 wavevectors, with the long-ranged forces of the Born charges. A mode's diffusivity sums its couplings to the others by the heat flux, and we gave that sum's delta function a Gaussian's standard deviation of 1.2 meV, which is four spacings of the lower half of the modes. The modes have Bose–Einstein statistics, and the structure is frozen at every temperature. Anharmonicity, the long free paths of sound waves, any electrons' heat and a film's interfaces are left out.", "known_error": "It usually reads low, and it failed its check on films. For about 55 bulk oxide glasses at room temperature, it gave a median 0.8 of the measured value, and 0.65 to 1.1 for eight in ten. About a quarter of those were measured as diffusivities, which we multiplied by our own heat capacities. For 19 oxide and nitride films the median was 0.8 too, but that range was 0.5 to 1.6, and it predicted the changes between one laboratory's films no better than assuming none. In–Zn and In–Ga–Zn oxides read 0.45 to 0.75, and no oxide of Hf or Zr could be checked. Other temperatures are nearly unchecked, and the cold values can be much lower still, as Si₃N₄'s was at 100 K.", "at_300_k_w_per_m_k": 0.828, "along_x_y_and_z_at_300_k_w_per_m_k": [0.782, 0.852, 0.851], "by_temperature_w_per_m_k": {"100 K": 0.39, "150 K": 0.555, "200 K": 0.676, "250 K": 0.764, "300 K": 0.828, "400 K": 0.91, "500 K": 0.957, "600 K": 0.986}}, "dielectric_response": {"method": "Perturbation theory in r²SCAN+rVV10 by our DFT code, on a shifted 2×2×2 mesh, with the ions' part from the harmonic modes at Γ. One soft mode can dominate that part in a cell.", "known_error": "These weren't themselves checked against measurements. In 356 oxide cells both constants were a median 2% above those of a method in VASP, whose static constant erred by about 25% against measured oxides. That one was 1.6 to 1.8 times too high for five of nine films with much La or Zr, and only 0.4 to 0.6 of the four highest measured constants, those of Nb₂O₅, SrTa₂O₆, LaLuO₃ and a bismuth borate.", "electronic_dielectric_constant": 3.97, "static_dielectric_constant": 15.6, "mean_born_charges_e": {"Hf": 5.0, "O": -2.31, "Si": 3.55, "Zr": 5.03}}, "run_times": ["r²SCAN+rVV10 relaxation, perturbation theory with a field and Allen–Feldman sums in our DFT code (102 atoms): 594 s on 16 vCPUs (AMD EPYC)."]}